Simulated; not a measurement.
{"material": "amorphous SiO₂/largely crystalline HfO₂ with an oxide layer of 75% In and 25% Ge", "family": "dipole layers between amorphous silica and largely crystalline hafnia", "design": {"dopant": "Ge", "codopant": "In", "share": 75}, "added_cations_1e14_per_cm2": {"Ge": 1.81, "In": 5.44}, "method": "Learned potentials made this structure. NEP89 quenched the two films, and PET-MAD relaxed them, and then, with every mass set to 25 u, melted the middle of the stack at 5000 K, held it at 3200 K for 4.5 ps, cooled it to 1400 K in 9 ps and then to 100 K, and relaxed it. r²SCAN at 500 eV (PAW, Γ point, dipole correction) then relaxed it for up to 12 steps, towards 0.12 eV/Å. Atoms tagged 0 stayed where the potentials put them, and those tagged 2 moved as one body. The undoped stacks' and crystalline oxides' values were calculated beforehand in the DFT code, with the same PAW files. A threshold shift is the vacuum step of a blank, which is the same stack with a layer of HfO₂, less this stack's.", "check_against_measurements": "This method missed its check: for six elements, differences between mean shifts were 0.32 V off, where 0.25 was allowed and predicting no change gives 0.44. That supports a large change's direction, and not its size. The other quantities are unchecked. No measured shift was compared for Ge. No measured shift was compared for In.", "limits": "There is no silicon channel, gate metal or fixed charge, and the layer was put at the interface by hand. The potentials have no explicit long-range electrostatics. PET-MAD's energies favour large dipoles more than r²SCAN's do, so it probably exaggerates differences between layers. The slab's free faces can set its gap. The melt's height is fixed by an assumed volume for each oxide, which the added thickness mostly repeats.", "note": "This is one small glass. Its step scatters from glass to glass by 0.6 to 1.2 V, depending on the layer, so only the mean of many is a prediction. A state's shares are as the DFT code divides it among the atoms, and another division would give other shares.", "zero_of_the_shifts": "The blank only adds HfO₂ to HfO₂, which should shift nothing, yet its vacuum step lies 0.26 ± 0.05 V from that of the stack with no layer, for an unknown cause. So the zero of these shifts is unsure by about that much, and those from the blank were mostly more negative than the measured ones. This layer's mean shift is negative from the blank and positive from the stack with no layer, so the calculation doesn't show which way it moves a threshold.", "threshold_shift_of_all_cells_V": {"mean": -0.143, "standard_error": 0.076, "cells": 127, "mean_from_the_stack_with_no_layer": 0.118}, "r2SCAN": {"vacuum_step_hafnia_less_silica_eV": -0.492, "slab_gap_eV": 2.865, "highest_filled_state_shares": {"O": 0.95, "Si": 0.0, "Hf": 0.04, "In": 0.01, "Ge": 0.0}, "lowest_empty_state_shares": {"O": 0.55, "Si": 0.04, "Hf": 0.03, "In": 0.35, "Ge": 0.02}, "threshold_shift_V": -0.89, "largest_force_left_eV_per_angstrom": 0.364, "dopants": {"Ge": {"effective_coordination_number": 4.0, "oxygen_bond_angstrom": 1.741, "share_of_its_oxygens_on_Si": 0.71, "share_of_its_oxygens_on_Hf": 0.14}, "In": {"effective_coordination_number": 4.52, "oxygen_bond_angstrom": 2.112, "share_of_its_oxygens_on_Si": 0.52, "share_of_its_oxygens_on_Hf": 0.57}}, "Si_O_Si_bridges": 39, "oxygens_on_one_Si": 18, "O_O_bonds": 0}, "structure_from_the_learned_potentials": {"cell_angstrom": [10.5, 10.5, 29.0], "elements": "O O O O O O O O Si O Si O O O Si O Si O O Si O Si O O Si Si Si O O O Si O O O Si O Si O O O Si O O O O O O O O Si Si Si Si O Si O O O O Si O O Si O Si O Si O O O Si Si Hf O O Hf Hf O O O O Hf O O O O O Hf O Hf O O O O Hf O O Hf O Hf O Hf O O O O O O Hf O O O O Hf Hf Hf O Hf O O Hf O O O Hf O Hf O O O Hf Hf O O Hf O Hf O O O Hf O Hf O In O O O O Ge O O O O O O O O In In O In In Ge In", "tags": "001010101101101100101000000111100101010101101000101000101111001110101011212122221212212111121121211212122211222212112122112122122122112111121211111111111111111111111", "positions_angstrom": [[5.346, 7.885, 5.58], [6.791, 5.822, 5.98], [5.483, 1.153, 12.037], [0.037, 2.566, 6.796], [6.047, 6.341, 12.055], [3.437, 4.273, 8.215], [4.594, 4.844, 13.982], [1.665, 0.792, 5.828], [0.654, 4.947, 13.065], [6.956, 1.987, 10.092], [1.586, 2.216, 6.59], [7.43, 5.267, 10.093], [8.348, 7.499, 11.404], [2.336, 8.826, 7.326], [7.921, 0.739, 9.608], [1.789, 3.808, 9.896], [7.77, 0.373, 6.428], [4.191, 5.452, 5.956], [5.982, 3.644, 11.954], [1.474, 7.513, 7.802], [7.754, 9.299, 13.247], [8.383, 5.905, 6.25], [7.542, 0.557, 8.024], [5.347, 9.317, 7.776], [9.937, 8.491, 6.04], [5.214, 8.133, 8.891], [2.143, 9.734, 5.965], [1.384, 9.899, 10.115], [6.018, 3.798, 16.484], [3.86, 8.572, 9.774], [8.338, 9.099, 11.775], [5.153, 6.782, 7.975], [8.458, 3.424, 8.115], [9.231, 4.138, 19.91], [2.932, 2.97, 9.03], [3.421, 1.979, 13.409], [5.375, 6.476, 6.378], [6.418, 1.256, 15.555], [8.534, 5.994, 7.875], [3.275, 10.467, 11.638], [9.028, 3.075, 6.617], [7.348, 5.449, 14.335], [9.975, 4.851, 9.66], [8.937, 9.77, 6.129], [2.313, 8.048, 11.858], [9.098, 7.178, 5.503], [3.725, 9.862, 5.524], [1.899, 6.135, 7.023], [7.59, 9.992, 10.621], [8.52, 4.809, 8.985], [7.035, 2.544, 16.328], [2.922, 4.879, 6.784], [5.168, 9.394, 6.148], [10.449, 7.977, 7.494], [2.506, 1.871, 16.417], [0.84, 8.941, 5.261], [6.374, 7.785, 9.908], [9.558, 0.859, 9.836], [1.308, 1.32, 15.448], [0.156, 0.196, 10.887], [6.382, 10.398, 5.714], [2.355, 1.893, 7.976], [2.726, 9.189, 10.8], [4.237, 2.524, 10.018], [5.633, 2.383, 10.962], [8.192, 1.866, 5.92], [4.144, 0.646, 12.786], [2.261, 3.598, 5.992], [1.433, 6.713, 9.309], [8.988, 4.465, 5.765], [0.987, 5.261, 10.014], [7.067, 6.675, 10.844], [3.84, 2.381, 23.314], [6.657, 9.426, 18.161], [2.552, 4.134, 23.684], [5.254, 4.391, 18.274], [1.175, 4.133, 22.214], [0.053, 9.383, 21.918], [7.833, 5.876, 21.724], [7.827, 9.378, 21.723], [4.557, 2.474, 18.354], [3.837, 9.381, 23.315], [3.673, 0.766, 16.548], [5.306, 5.882, 21.916], [4.991, 7.631, 23.735], [9.389, 9.566, 17.881], [2.579, 9.381, 21.732], [9.37, 4.829, 15.546], [5.726, 8.367, 15.645], [0.168, 4.101, 18.277], [3.863, 7.631, 20.004], [7.797, 7.63, 23.676], [6.639, 0.704, 20.056], [3.88, 4.276, 19.878], [1.174, 7.634, 22.216], [9.202, 7.465, 19.219], [2.546, 0.631, 23.686], [2.707, 9.28, 19.629], [1.388, 7.695, 20.127], [3.843, 5.881, 23.312], [3.176, 3.276, 15.876], [6.426, 4.133, 22.209], [1.411, 0.62, 20.075], [10.238, 7.634, 23.739], [4.993, 4.132, 23.737], [2.549, 7.634, 23.688], [7.122, 1.937, 17.884], [8.962, 5.038, 17.618], [9.086, 9.381, 23.307], [2.583, 5.885, 21.731], [0.055, 2.384, 21.918], [5.302, 9.384, 21.919], [1.862, 8.405, 15.41], [9.088, 2.382, 23.308], [5.358, 0.574, 18.397], [0.157, 0.528, 18.504], [4.989, 0.633, 23.739], [2.984, 2.446, 19.688], [7.796, 0.634, 23.672], [10.236, 0.632, 23.736], [10.486, 7.76, 17.702], [1.381, 9.333, 18.023], [7.799, 4.135, 23.685], [6.829, 7.575, 20.121], [6.419, 0.633, 22.207], [7.829, 2.39, 21.724], [8.065, 9.306, 19.542], [0.058, 5.884, 21.923], [10.24, 4.131, 23.738], [1.432, 4.029, 19.949], [1.172, 0.633, 22.214], [9.087, 5.88, 23.31], [1.831, 2.16, 17.908], [9.978, 3.882, 13.464], [6.422, 7.633, 22.206], [3.918, 0.533, 19.804], [2.644, 5.989, 19.586], [4.018, 5.967, 17.993], [1.081, 6.058, 18.16], [2.581, 2.379, 21.732], [8.056, 5.764, 19.485], [5.303, 2.384, 21.918], [8.178, 2.326, 19.616], [6.661, 6.16, 17.869], [1.343, 7.917, 13.568], [9.922, 9.518, 11.791], [9.734, 2.279, 18.207], [4.456, 10.081, 13.96], [8.395, 3.072, 15.646], [3.493, 3.55, 14.208], [1.955, 4.016, 13.466], [9.238, 7.079, 16.118], [0.651, 1.311, 11.929], [0.332, 6.182, 14.045], [6.658, 4.159, 19.81], [9.204, 0.538, 19.939], [0.475, 4.105, 16.24], [0.938, 5.553, 11.615], [7.141, 6.915, 15.936], [5.354, 7.677, 18.563], [4.112, 9.247, 17.961], [6.476, 10.017, 14.581], [0.67, 2.144, 13.734], [6.128, 4.97, 13.126], [3.615, 9.279, 15.904]]}, "structure_after_r2SCAN": {"cell_angstrom": [10.5, 10.5, 29.0], "elements": "O O O O O O O O Si O Si O O O Si O Si O O Si O Si O O Si Si Si O O O Si O O O Si O Si O O O Si O O O O O O O O Si Si Si Si O Si O O O O Si O O Si O Si O Si O O O Si Si Hf O O Hf Hf O O O O Hf O O O O O Hf O Hf O O O O Hf O O Hf O Hf O Hf O O O O O O Hf O O O O Hf Hf Hf O Hf O O Hf O O O Hf O Hf O O O Hf Hf O O Hf O Hf O O O Hf O Hf O In O O O O Ge O O O O O O O O In In O In In Ge In", "tags": "001010101101101100101000000111100101010101101000101000101111001110101011212122221212212111121121211212122211222212112122112122122122112111121211111111111111111111111", "positions_angstrom": [[5.346, 7.885, 5.58], [6.791, 5.822, 5.98], [5.42, 0.955, 11.866], [0.037, 2.566, 6.796], [5.822, 6.212, 11.894], [3.437, 4.273, 8.215], [4.164, 4.816, 13.651], [1.665, 0.792, 5.828], [0.35, 4.8, 12.785], [6.97, 1.912, 10.092], [1.586, 2.216, 6.59], [7.33, 5.15, 10.015], [8.281, 7.262, 11.333], [2.336, 8.826, 7.326], [7.913, 0.67, 9.603], [1.773, 3.824, 9.871], [7.77, 0.373, 6.428], [4.191, 5.452, 5.956], [5.939, 3.488, 11.947], [1.474, 7.513, 7.802], [7.737, 9.095, 13.111], [8.383, 5.905, 6.25], [7.542, 0.557, 8.024], [5.347, 9.317, 7.776], [9.937, 8.491, 6.04], [5.214, 8.133, 8.891], [2.143, 9.734, 5.965], [1.202, 9.759, 9.979], [5.799, 3.395, 15.733], [3.809, 8.498, 9.676], [8.297, 8.872, 11.639], [5.153, 6.782, 7.975], [8.458, 3.424, 8.115], [8.955, 3.7, 19.226], [2.932, 2.97, 9.03], [3.36, 2.041, 12.911], [5.375, 6.476, 6.378], [6.072, 0.824, 15.013], [8.534, 5.994, 7.875], [3.169, 10.655, 11.051], [9.028, 3.075, 6.617], [7.038, 5.36, 14.171], [9.965, 4.887, 9.672], [8.937, 9.77, 6.129], [2.349, 8.207, 11.84], [9.098, 7.178, 5.503], [3.725, 9.862, 5.524], [1.899, 6.135, 7.023], [7.598, 9.856, 10.539], [8.52, 4.809, 8.985], [6.81, 2.136, 15.606], [2.922, 4.879, 6.784], [5.168, 9.394, 6.148], [10.449, 7.977, 7.494], [2.243, 1.484, 15.864], [0.84, 8.941, 5.261], [6.351, 7.749, 9.911], [9.526, 0.769, 9.838], [1.048, 0.922, 14.941], [0.082, 0.062, 10.895], [6.382, 10.398, 5.714], [2.355, 1.893, 7.976], [2.637, 9.185, 10.614], [4.252, 2.522, 9.956], [5.615, 2.282, 10.913], [8.192, 1.866, 5.92], [3.894, 0.64, 12.383], [2.261, 3.598, 5.992], [1.442, 6.74, 9.293], [8.988, 4.465, 5.765], [0.996, 5.286, 9.966], [6.939, 6.528, 10.786], [3.494, 1.942, 22.593], [6.48, 8.872, 17.281], [2.204, 3.695, 22.963], [4.994, 3.972, 17.519], [0.828, 3.694, 21.493], [-0.294, 8.944, 21.196], [7.486, 5.437, 21.002], [7.48, 8.939, 21.002], [4.357, 2.047, 17.702], [3.49, 8.942, 22.593], [3.403, 0.37, 16.002], [4.959, 5.443, 21.195], [4.644, 7.192, 23.014], [9.178, 9.135, 17.294], [2.232, 8.942, 21.01], [8.925, 4.752, 14.982], [5.29, 8.033, 14.856], [-0.136, 3.654, 17.588], [3.487, 7.18, 19.357], [7.45, 7.191, 22.954], [6.349, 0.166, 19.276], [3.613, 3.87, 19.153], [0.827, 7.195, 21.494], [8.882, 7.046, 18.639], [2.199, 0.192, 22.964], [2.462, 8.91, 18.938], [0.997, 7.294, 19.269], [3.496, 5.442, 22.591], [2.895, 2.957, 15.497], [6.079, 3.693, 21.488], [1.136, 0.19, 19.402], [9.891, 7.195, 23.018], [4.646, 3.692, 23.015], [2.202, 7.195, 22.966], [6.896, 1.566, 17.18], [8.631, 4.604, 16.989], [8.739, 8.942, 22.585], [2.236, 5.446, 21.009], [-0.292, 1.944, 21.197], [4.955, 8.944, 21.198], [1.481, 7.976, 14.893], [8.74, 1.943, 22.586], [5.091, 0.152, 17.586], [-0.106, 0.148, 17.844], [4.642, 0.193, 23.017], [2.755, 2.029, 19.021], [7.449, 0.195, 22.95], [9.889, 0.193, 23.014], [10.377, 7.397, 17.284], [1.191, 9.035, 17.34], [7.452, 3.695, 22.963], [6.481, 7.192, 19.426], [6.072, 0.194, 21.485], [7.482, 1.951, 21.002], [7.769, 8.904, 18.846], [-0.289, 5.445, 21.202], [9.893, 3.691, 23.016], [1.142, 3.617, 19.265], [0.825, 0.194, 21.492], [8.74, 5.441, 22.588], [1.539, 1.79, 17.335], [9.541, 3.845, 12.835], [6.074, 7.194, 21.484], [3.664, 0.119, 19.066], [2.337, 5.511, 18.859], [3.713, 5.54, 17.281], [0.814, 5.541, 17.406], [2.234, 1.94, 21.011], [7.751, 5.35, 18.814], [4.956, 1.944, 21.197], [7.896, 1.918, 18.914], [6.364, 5.755, 17.23], [0.791, 7.769, 13.021], [9.908, 9.192, 11.678], [9.436, 1.852, 17.48], [3.978, 9.929, 13.433], [8.158, 2.619, 14.817], [3.123, 3.45, 13.862], [1.54, 3.823, 13.264], [8.982, 6.804, 15.74], [0.394, 1.053, 12.094], [-0.146, 6.002, 13.744], [6.361, 3.725, 19.092], [8.914, 0.15, 19.268], [-0.0, 3.628, 15.491], [0.963, 5.659, 11.55], [6.971, 7.161, 15.661], [4.99, 7.196, 17.949], [3.883, 8.812, 17.301], [6.001, 9.711, 13.84], [-0.234, 2.108, 13.844], [5.803, 4.872, 13.025], [3.22, 8.892, 15.261]]}, "run_times": ["melt and quench of 2 cells with the learned potential PET-MAD, 64 runs (165 atoms): 2,403 to 6,592 s each on 4 vCPUs (AMD EPYC, Intel Xeon).", "r²SCAN relaxation, 128 runs (165 atoms): 144 to 1,420 s each on 16 vCPUs (AMD EPYC, Intel Xeon).", "HSE06 single point, 4 runs (165 atoms): 436 to 690 s each on 16 vCPUs (AMD EPYC, Intel Xeon)."]}